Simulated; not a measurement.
{"formula": "Cd4SeS3", "space_group": "R3m", "property": "surface energy and band edges", "of": {"face": "(1 1 -2 0)", "termination": "Cd4SeS3, with Cd4SeS3 at 2.09 Å beneath it as cut"}, "method": {"name": "r²SCAN+rVV10 on a slab, with HSE06 for the band edges that are marked so", "program": "dft", "known_error": "In our tests on ten faces, ionisation energies were on average 0.4 eV off in HSE06 and 0.8 in r²SCAN, and up to 1.1 and 1.7 too low (MgO), and seven faces' affinities 0.3 and 0.4 eV off on average, and up to 0.9 and 1.2; the surface energy is untested."}, "notes": ["The cut breaks 6.1 Cd–S (2.55 Å) and 2.0 Cd–Se (2.61 Å) bonds per nm², for the two new faces together.", "The slab is bare and stoichiometric. A learned potential (PET-OMat) chose its cut and starting positions, from which r²SCAN+rVV10 relaxed it, with its middle held. A reconstruction may have been missed.", "The remaining notes are on the crystal's structure and ground state.", "The gap in r²SCAN+rVV10 is typically 20 to 30% too narrow, by our tests."], "caution": "The crystal's structure or ground state is in some doubt; see the notes after the results.", "values": {"surface_energy_J_per_m2": 0.54, "ionisation_energy_eV": 6.03, "electron_affinity_eV": 4.87, "ionisation_energy_hse06_eV": 6.33, "electron_affinity_hse06_eV": 4.61, "gap_at_face_eV": 1.16, "tensile_surface_stress_averaged_over_directions_N_per_m": 0.2, "outer_atoms_move_out_from_slab_middle_A": {"Cd": {"least": -0.54, "greatest": -0.33}, "Se": 0.42, "S": 0.09}}, "structure": {"cell": {"a": 4.179, "c": 40.993}, "sites": [["Cd", "3a", 0, 0, 0], ["Cd", "3a", 0, 0, 0.2447], ["Cd", "3a", 0, 0, 0.4964], ["Cd", "3a", 0, 0, 0.7481], ["Se", "3a", 0, 0, 0.3091], ["S", "3a", 0, 0, 0.0617], ["S", "3a", 0, 0, 0.5582], ["S", "3a", 0, 0, 0.8099]], "relaxed_in": "r²SCAN+rVV10", "starting_structure": "a calculated one from the Alexandria database", "slab": {"atoms": 64, "thickness_A": 16.7, "surface_cell": {"a": 7.24, "b": 13.88, "gamma": 80.0}}}, "ground_state": {"method": "r²SCAN+rVV10", "program": "dft", "energy_above_hull_meV_per_atom": 7, "magnetic_order": "none"}, "notes_on_the_results": {"notes": ["The remaining notes are on the crystal's structure and ground state.", "Another structure of this formula, one from Alexandria in space group Pmn2_1, lies 5 meV per atom below the crystal."]}, "run_times": {"this_property": ["The learned potential PET-OMat, first guess at the structure, which DFT may not use (8 atoms): 16 s on 4 vCPUs (AMD EPYC).", "The learned potential PET-OMat, screening and relaxations of candidate slabs, 4 runs (at most 128 atoms): from 29 s (1 face) to 6.3 min (13 faces) on 16 vCPUs, summing to 9.9 min.", "r²SCAN+rVV10 relaxation in a fixed cell, 4 runs (cell with vacuum, 4 steps): from 51 s (40 atoms, 4 k-points) to 2.1 min (64 atoms, 6 k-points) on 16 vCPUs (AMD EPYC), summing to 5.1 min.", "r²SCAN+rVV10 single point, 16 runs: from 20 s (40 atoms, 3 k-points, cell with vacuum) to 4.9 min (64 atoms, 32 k-points, cell with vacuum) on 16 vCPUs (AMD EPYC), summing to 25 min.", "r²SCAN+rVV10 single point, 5 runs: from 17 s (8 atoms, 72 k-points) to 48 s (40 atoms, 2 k-points, cell with vacuum) on 4 vCPUs (AMD EPYC), summing to 2.2 min.", "r²SCAN+rVV10 single point with band energies, 2 runs (64 atoms, cell with vacuum): 2.7 min (6 k-points, bands at 17 k-points) and 3.0 min (5 k-points, bands at 15 k-points) on 16 vCPUs (AMD EPYC).", "r²SCAN+rVV10 single point with band energies, 2 runs (8 atoms, bands at 1 k-point): 9 s (49 k-points) and 10 s (100 k-points) on 4 vCPUs (AMD EPYC).", "HSE06 single point (8 atoms, 100 k-points): 23 s on 16 vCPUs (AMD EPYC).", "HSE06 single point, 2 runs (40 atoms, cell with vacuum): 6.3 min (2 k-points) and 17 min (3 k-points) on 16 vCPUs (AMD EPYC).", "Together these used 19 vCPU-hours.", "These runs were for 6 cuts of its faces together."]}}